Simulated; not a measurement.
{"reaction": "Zr(allyl)Cl3 → ZrCl3 + allyl", "what": "Loss of allyl from (allyl)trichlorozirconium as a radical, in the gas", "ligands": {"allyl": "allyl"}, "about": "Each species is calculated as one uncharged molecule in vacuum, in its lowest form found, whatever its form in a real solid, liquid or vapour. Molecules are chosen to fill series, and some have never been made.", "series": ["Loss of allyl from M(allyl)Cl3 as a radical, in the gas", "Loss of X from ZrCl3X as a radical, in the gas"], "method": {"program": "The DFT code, in Gaussian basis sets, with all electrons and scalar relativity (X2C).", "structures": "Shapes, conformers and spins were searched with the learned potential OrbMol-v2. The lowest few of each spin were then relaxed in PBE0-D3(BJ), which also gave the harmonic vibrations. That used x2c-TZVPPall on C and H, and the energies' basis on other atoms.", "energies": "Single points on those structures, each with a search for lower electronic states, in x2c-TZVPPall (quadruple zeta from K on) with added diffuse functions, and with no counterpoise correction. Open shells are unrestricted, and so is a singlet where that lowers it. Each species has the spin that is lowest in ωB97M-V, which is the main method. ωB97M(2) is a double hybrid. Its second-order term can fail badly for a partly filled d shell, above all in the first row.", "CCSD(T)": "On restricted Hartree–Fock orbitals, in x2c-TZVPPall, plus MP2's change on going to x2c-QZVPPall with added diffuse functions. Hf to Hg instead have cc-pwCVTZ-PP and cc-pwCVQZ-PP, with core potentials. The valence is correlated, with any shells just under it, and the rest is frozen. It isn't extrapolated to a complete basis. Where CCSD(T)'s reference wasn't Hartree–Fock's lowest determinant, both runs of MP2 kept that reference, by maximum overlap. ", "thermal_terms": "An ideal gas at 1 bar, of rigid rotors with PBE0-D3(BJ)'s unscaled harmonic vibrations. The entropy of modes under about 100 cm⁻¹ is damped by Grimme's formula. Only one conformer counts, so entropies and free energies of floppy molecules are rough. All the methods share these terms, and the spin–orbit shift.", "charges_and_bond_orders": "Intrinsic charges and spin populations come from the DFT code's own form of intrinsic atomic orbitals, and bond orders are Wiberg–Mayer indices in similar orbitals.", "spin_orbit_coupling": "Its shift is that of self-consistent two-component PBE0, in a triple-zeta basis with spin–orbit core potentials on heavy atoms. A light degenerate radical has its first-order lowering instead, and a free F, Cl or Br atom has its hydride's shift plus that lowering (an atom's from the DFT code's built-in PBE atom)."}, "check_against_measurements": "This reaction counts as unchecked, as the check had too few cases like it. On 30 measured transition metals' bond enthalpies (nearly all to F, Cl or methyl, and none of them to Zr or Hf), ωB97M-V is off by a mean of 18 kJ/mol (4.8%), and passes the marks that were set beforehand.", "check_of_the_search": "Of 139 random reactions that were searched again, with 2.5 times the effort and other random starts, 0 of 263 species and 2 of 32 saddles came out over 4 kJ/mol lower. The largest fall in a barrier was 41 kJ/mol (13%). The reaction enthalpies moved by a mean of 0.1 kJ/mol (0.04%). That leaves out 1 whose repeat hadn't ended.", "doubts": ["Some of these results are doubtful; see the notes after them."], "products_less_reactants": {"enthalpy_at_298_K_kJ_per_mol": {"ωB97M-V": 265.4, "PBE0-D3(BJ)": 260.5, "r²SCAN-D4": 250.6, "ωB97M(2)": 270.2, "CCSD(T)": 266.9}, "agreement": "The 5 values agree on its sign. They span 20 kJ/mol, or 7% of ωB97M-V's.", "its_parts_kJ_per_mol": {"ωB97M-V electronic energy": 274.2, "spin–orbit shift": -0.2, "PBE0-D3(BJ) zero-point energy": -10.1, "heating to 298 K": 1.5}, "PBE0-D3(BJ)_entropy_at_298_K_J_per_mol_K": 168, "ωB97M-V_Gibbs_energy_at_1_bar_kJ_per_mol": {"298 K": 215, "500 K": 181, "700 K": 147}, "D3(BJ)_dispersion's_part_of_PBE0's_value_kJ_per_mol": 17.0}, "the_broken_bond_in_PBE0-D3(BJ)": {"ligand": "allyl", "binds": "by 3 of its 3 possible donor atoms", "distances_Å": {"Zr–C": [2.356, 2.466, 2.469]}, "sum_of_those_bonds'_orders": 1.14, "ligand's_intrinsic_charge_e": -0.22, "ligand's_Bader_charge_e": -0.4, "electronic_energy_to_part_the_unrelaxed_fragments_kJ_per_mol": 326, "their_relaxation_afterwards_kJ_per_mol": {"the rest": -32, "the ligand": -25}}, "ceilings_on_the_rate": {"method": "A rough ceiling, as no path was searched: the equilibrium constant, times the rate at which the two products would rejoin if every collision of hard spheres 5 Å across did so, and at most kT/h. A barrier to rejoining, a change of spin or the need to line up makes the real rate lower, perhaps by powers of ten. It's the forward rate alone, in the high-pressure limit, so a small molecule at a reactor's pressure can be far slower, and a surface far faster. The rates aren't checked against measurements, and an error of 10 kJ/mol changes one 8-fold at 300 °C. The methods share their entropies, whose error can be tenfold too, and isn't in the spread.", "200 °C": {"log10_of_the_rate_per_s": {"ωB97M-V": -10.6, "PBE0-D3(BJ)": -10.1, "r²SCAN-D4": -9.0, "ωB97M(2)": -11.2, "CCSD(T)": -10.8}, "spread_across_methods_in_powers_of_ten": 2.2, "in_ωB97M-V": {"set_by": "the products' parting", "ΔH_kJ_per_mol": 264, "log10_of_the_prefactor_of_exp(−ΔH/RT)_per_s": 18.5}}, "300 °C": {"log10_of_the_rate_per_s": {"ωB97M-V": -5.6, "PBE0-D3(BJ)": -5.1, "r²SCAN-D4": -4.2, "ωB97M(2)": -6.0, "CCSD(T)": -5.7}, "spread_across_methods_in_powers_of_ten": 1.8, "in_ωB97M-V": {"set_by": "the products' parting", "ΔH_kJ_per_mol": 262, "log10_of_the_prefactor_of_exp(−ΔH/RT)_per_s": 18.4}}, "400 °C": {"log10_of_the_rate_per_s": {"ωB97M-V": -2.0, "PBE0-D3(BJ)": -1.6, "r²SCAN-D4": -0.8, "ωB97M(2)": -2.4, "CCSD(T)": -2.1}, "spread_across_methods_in_powers_of_ten": 1.5, "in_ωB97M-V": {"set_by": "the products' parting", "ΔH_kJ_per_mol": 261, "log10_of_the_prefactor_of_exp(−ΔH/RT)_per_s": 18.3}}}, "species": [{"species": "Zr(allyl)Cl3", "name": "(allyl)trichlorozirconium", "formula": "C3H5Cl3Zr", "spin": "singlet", "starts_relaxed": {"by the learned potential": 24, "by DFT, until clearly higher": 1}, "in_PBE0-D3(BJ)": {"bonds_to_the_centre": [{"ligand": "allyl", "count": 1, "binds": "by 3 of its 3 possible donor atoms", "distances_Å": {"Zr–C": [2.356, 2.466, 2.469]}, "sum_of_those_bonds'_orders": 1.14, "ligand's_intrinsic_charge_e": -0.22}, {"ligand": "Cl", "count": 2, "distances_Å": {"Zr–Cl": 2.339}, "bond_order": 1.02, "relaxed_force_constant_N_per_m": 214, "ligand's_intrinsic_charge_e": -0.35}, {"ligand": "Cl", "count": 1, "distances_Å": {"Zr–Cl": 2.359}, "bond_order": 0.96, "relaxed_force_constant_N_per_m": 201, "ligand's_intrinsic_charge_e": -0.36}], "angles_degrees": {"Cl–Zr–Cl": [103, 106, 116], "Cl–Zr–allyl": [106, 110, 116]}, "centre's_charge_e": {"intrinsic": 1.29, "Bader": 2.28}, "dipole_moment_D": 3.59, "highest_filled_level_eV": -7.29, "orbital_gap_eV": 4.75, "zero_point_energy_kJ_per_mol": 192.5, "entropy_at_298_K_J_per_mol_K": 432, "strongest_harmonic_infrared_bands_[cm⁻¹,km/mol]": [[375, 80], [396, 60], [423, 86], [895, 105], [1588, 49]], "atoms_Å": "Zr 0.000 0.000 0.000; C 0.111 -0.620 2.270; C -1.169 -0.065 2.170; C -1.396 1.194 1.649; H 0.960 0.044 2.457; H 0.250 -1.644 2.583; H -2.014 -0.750 2.209; H -2.395 1.528 1.413; H -0.634 1.968 1.740; Cl 1.350 1.853 -0.465; Cl 1.331 -1.900 -0.427; Cl -1.834 -0.318 -1.422"}}, {"species": "ZrCl3", "name": "zirconium trichloride", "formula": "Cl3Zr", "spin": "doublet", "⟨S²⟩_in_ωB97M-V": 0.751, "starts_relaxed": {"by the learned potential": 16, "by DFT, until clearly higher": 5}, "in_PBE0-D3(BJ)": {"bonds_to_the_centre": [{"ligand": "Cl", "count": 3, "distances_Å": {"Zr–Cl": 2.327}, "bond_order": 1.03, "relaxed_force_constant_N_per_m": 235, "ligand's_intrinsic_charge_e": -0.36}], "angles_degrees": {"Cl–Zr–Cl": [120]}, "centre's_charge_e": {"intrinsic": 1.07, "Bader": 1.92}, "centre's_intrinsic_spin_population": 1.05, "dipole_moment_D": 0.0, "highest_filled_level_eV": -6.25, "orbital_gap_eV": 3.61, "zero_point_energy_kJ_per_mol": 8.6, "entropy_at_298_K_J_per_mol_K": 342, "strongest_harmonic_infrared_bands_[cm⁻¹,km/mol]": [[423, 245]], "atoms_Å": "Zr 0.000 0.000 0.000; Cl 0.529 -2.262 0.126; Cl -2.108 0.664 -0.728; Cl 1.581 1.598 0.600"}}, {"species": "allyl", "name": "allyl radical", "formula": "C3H5", "smiles": "[CH2]C=C", "spin": "doublet", "⟨S²⟩_in_ωB97M-V": 0.783}], "notes_on_the_results": {"doubts": ["The DFT code warned of allyl in CCSD(T) (reference not lowest), so that method's value is less sure."]}, "run_times": ["search over shapes, conformers and spins, with the learned potential OrbMol-v2, 3 runs (4 to 12 atoms): 11 to 46 s each on 4 vCPUs (AMD EPYC).", "PBE0-D3(BJ) relaxations and vibrations, in the DFT code (12 atoms): 184 s on 8 vCPUs (AMD EPYC).", "single points in four functionals, with PBE0's charges and bond orders, in the DFT code, 2 runs (12 atoms): 126 to 137 s each on 8 vCPUs (AMD EPYC, Intel Xeon).", "PBE0-D3(BJ) relaxation along soft imaginary modes, and vibrations, in the DFT code (12 atoms): 171 s on 8 vCPUs (AMD EPYC).", "PBE0-D3(BJ) relaxations and vibrations, in the DFT code, 2 runs (4 to 8 atoms): 36 to 356 s each on 4 vCPUs (AMD EPYC).", "single points in four functionals, with PBE0's charges and bond orders, in the DFT code, 2 runs (4 to 8 atoms): 14 to 59 s each on 4 vCPUs (AMD EPYC).", "PBE0 single points without and with spin–orbit coupling, in the DFT code, 3 runs (4 to 12 atoms): 6 to 27 s each on 4 vCPUs (AMD EPYC, Intel Xeon).", "CCSD(T) in a triple-zeta basis, and MP2 in a quadruple-zeta one, in the DFT code (12 atoms): 241 s on 16 vCPUs (Intel Xeon).", "CCSD(T) in a triple-zeta basis, and MP2 in a quadruple-zeta one, in the DFT code, 3 runs (4 to 8 atoms): 27 to 82 s each on 8 vCPUs (AMD EPYC).", "PBE0-D3(BJ) single points of the two unrelaxed fragments, in the DFT code (4 atoms): 13 s on 4 vCPUs (Intel Xeon)."]}